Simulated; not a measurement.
{"formula": "HfTiCSb", "space_group": "P6_3mc", "property": "optical response and colour of a metal", "method": {"name": "r²SCAN", "program": "dft", "known_error": "In our tests on 21 metals, its reflectance near 633 nm missed the measured one by 4 percentage points in the median, but by 19 to 28 in copper, TiN and AuAl₂, and in an earlier test by 38 in VN."}, "notes": ["The spectrum is that of independent particles, without local fields or spin–orbit coupling. The free electrons' damping isn't calculated, but taken as 0.1 eV. The transitions between bands are smeared by 0.1 eV, and their lifetimes, which would smooth peaks and dips, are left out.", "A reflectance is a flat surface's at normal incidence, and the colour is that of its mirror reflection in daylight. They and ε are means over polarisations. The film is free-standing and has that mean ε, and the sunlight is AM1.5G. The sphere is far smaller than the wavelength, and a value for a range is a mean over photon energy. The dip is the lowest clear local minimum from 390 to 750 nm, and its place is only rough.", "The lowest plasmon is taken as the first energy at which ε₁ rises through zero with an ε₂ under 2, or under 5 if that zero is sharp. The strongest peak of energy loss can lie far higher. Over 8 eV ε₁ often grazes zero, so the plasmon can be many eV wide, and another zero could have counted. Its energy hasn't been tested against measurement."], "structure": {"cell": {"a": 3.337, "c": 13.393}, "sites": [["Hf", "2b", "1/3", "2/3", 0], ["Ti", "2b", "1/3", "2/3", 0.3299], ["C", "2a", 0, 0, 0.41], ["Sb", "2b", "1/3", "2/3", 0.6714]], "relaxed_in": "r²SCAN", "starting_structure": "a calculated one from the Open Quantum Materials Database"}, "values": {"unscreened_plasma_energy_of_free_electrons_eV": 4.81, "least_unscreened_plasma_energy_over_polarisations_eV": 3.9, "polarisation_of_plasmon_and_onset": "across c", "lowest_plasmon_eV": 19.18, "interband_onset_eV": null, "reflectance_percent": {"450 nm": 40, "550 nm": 54, "633 nm": 55, "650 nm": 54}, "permittivity_at_633_nm": {"ε1": -1.1, "ε2": 21}, "dip_in_reflectance": {"wavelength_nm": 440, "reflectance_percent": 39}, "interband_ε2": {"0.5 eV": 48, "0.75 eV": 34, "1 eV": 27, "1.25 eV": 27, "1.5 eV": 25, "2 eV": 20, "3 eV": 13, "5 eV": 11}, "plasmonic_quality_−ε1/ε2_at_633_nm": 0.05, "colour_CIELAB": {"L*": 78, "a*": 0, "b*": 13, "C*": 13}, "sunlight_absorbed_by_an_opaque_piece_percent": 43, "daylight_through_a_10_nm_film_percent": 28, "width_of_hyperbolic_range_eV": 0.0, "absorption_of_a_small_sphere_in_water_um2_per_um3": {"400 to 700 nm": 17, "700 to 1350 nm": 5.7}, "mean_interband_ε2_from_800_to_2500_nm": 31}, "ground_state": {"method": "r²SCAN", "program": "dft", "energy_above_hull_meV_per_atom": 39, "magnetic_order": "none"}, "notes_on_the_results": {"notes": ["The free electrons' plasma energy is 4.81 eV (5.2 across c and 3.9 along c). The plasmon is given for light polarised across c, where the crystal conducts best. That polarisation's ε₁ first rises through zero at 2.63 eV, but with an ε₂ of 11 that is too damped to count as a plasmon. The lowest zero that is sharp, or has little loss, is the plasmon at 19.18 eV.", "Up to 8 eV, the mean ε₂ of the transitions between bands has a local peak of 14 at 3.1 eV. For light polarised across c, the ε₂ of the transitions between bands is already over 1 at 0.3 eV, the lowest energy that is looked at, so no onset is given. A clear window, in which it stays under 1 just above the plasmon, is looked for only where the plasmon lies under 5 eV.", "At 633 nm, by axis, ε is −4.7 + 23i across c and 6.2 + 17i along c. Depending on the polarisation, it reflects 60% across c and 46% along c, a contrast of 14 points.", "Between 0.5 and 5 eV, a small sphere of it in water absorbs with its most prominent peak at 2.66 eV, where its cross-section for each volume is 22 μm² per μm³ and ε is 0.37 + 11i for the polarisation that absorbs most. By 5 eV that cross-section has risen further, to 50. The sphere's plasmon needs ε₁ near −3.5 and a small ε₂.", "From 4.30 eV to 4.89 eV, ε₁ is negative for one polarisation and positive for another, and that is the widest of several such stretches. But to count as hyperbolic it has to be larger in size than ε₂ in both, and no such range is 0.05 eV wide. Within that stretch it comes nearest at 4.68 eV, where ε is −1.6 + 10i across c and 4.8 + 18i along c."]}, "run_times": {"this_property": ["r²SCAN single point with independent-particle optics (8 atoms, 676 k-points, 119 bands, k·p interpolation between the k-points): 88 s on 4 vCPUs (AMD EPYC)."]}}